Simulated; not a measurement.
{"formula": "Ag2TcO2F4", "space_group": "C2/m", "property": "refractive index and optical absorption", "method": {"name": "r²SCAN by independent particles, moved to HSE06's gap, without excitons, local fields, phonons or spin–orbit coupling", "program": "dft", "known_error": "We have no test on magnets, and in our tests on 54 other crystals with direct gaps over 1.2 eV, it missed the refractive index measured below the gap by 3% on average."}, "notes": ["In a magnet one shift for all transitions is crude, and those within an ion's own shell, which colour many such crystals, are missing.", "The onsets share the error of HSE06's gap. In our one test on a magnet of a 4d or 5d metal HSE06's gap was about 2 eV wider than the measured one, and in 44 magnetic insulators of 3d metals it missed by 0.7 eV on average.", "Coordinates of k are in the reciprocal axes of the conventional cell.", "The remaining notes are on the crystal's structure and ground state.", "r²SCAN can choose the wrong magnetic order, or give one to a crystal that really has none."], "caution": "The crystal's structure or ground state is in some doubt; see the notes after the results.", "values": {"refractive_index_at_long_wavelengths": 2.38, "electronic_permittivity": 5.67, "refractive_index_at_589_nm": 3.22, "refractive_index_at_589_nm_by_polarisation": {"at 37° from c": 2.03, "along b": 2.43, "at 45° from a": 4.59}, "birefringence_at_long_wavelengths": 1.14, "birefringence_at_589_nm": 2.563, "abbe_number": null, "onset_of_direct_absorption_at_1_per_μm_eV": 2.12, "onset_above_band_gap_eV": 0.26, "onset_of_direct_absorption_at_10_per_μm_eV": 2.19, "direct_absorption_at_589_nm_per_μm": 0, "efficiency_of_an_ideal_solar_cell_0.5_μm_thick_by_direct_absorption_percent": 17.2}, "structure": {"cell": {"a": 5.367, "b": 9.766, "c": 4.897, "beta": 98.22}, "sites": [["Ag", "4h", 0.5, -0.1672, 0.5], ["Tc", "2a", 0, 0, 0], ["O", "4i", 0.2788, 0, 0.2402], ["F", "8j", 0.1415, 0.1421, 0.788]], "relaxed_in": "r²SCAN", "starting_structure": "a calculated one from the Alexandria database"}, "ground_state": {"method": "r²SCAN", "program": "dft", "energy_above_hull_meV_per_atom": 27, "magnetic_order": "ferromagnetic", "kind_of_order_is_decided_in_this_method": false}, "notes_on_the_results": {"notes": ["Every transition is moved up by 0.88 eV, which makes the least direct gap 2.12 eV, as in HSE06. The band gap in HSE06 is 1.86 eV, and without phonons nothing is absorbed between the two.", "The transition across r²SCAN's least direct gap, at the zone-boundary point k = (0, 1, 0.5), is weak: its Kane energy 2|p|²/m is 0.75 eV, as a mean over polarisations. The first transition at that point whose mean Kane energy is 1 eV or more lies 2.72 eV higher. But absorption is strong just above that gap, so the transition across the least direct gap doesn't describe the edge.", "Some polarisation reaches 1 per μm at 2.12 eV, and at 2.33 eV all of them do, a spread of 0.21 eV. The first polarisation lies at 46° from a and the last at 37° from c, 89° apart.", "Up to 9 eV, the mean ε₂, smoothed by 0.1 eV, has peaks of 6.1 at 3.0 eV, 5.9 at 3.6 eV and 4.1 at 5.5 eV.", "The mean index rises by 0.0924 from 656 to 486 nm, for an Abbe number of 24.3, which doesn't count, since the crystal absorbs at or near those wavelengths.", "Sunlight (AM1.5G) offers 18.0 mA/cm² above the band gap of 1.86 eV, of which a film 500 nm thick on a mirror, with no reflection at its front, absorbs 12.0 by direct transitions. With only the radiative loss of a perfect absorber with that gap, a film's efficiency would be 17.2%.", "The remaining notes are on the crystal's structure and ground state.", "The magnetic order is undecided, since the lowest states are too close to rank with confidence.", "The gap depends on the order: in r²SCAN and on the same k-points, another state, with opposed spins and no net moment, has a gap that is 0.13 eV wider.", "Without a U, the gap in r²SCAN of a compound with moments on an open d shell can be several times too narrow."]}, "run_times": {"this_property": ["HSE06 single point with band energies (9 atoms, 60 k-points, bands at 9 k-points, spin-polarised): 38 s on 16 vCPUs (Intel Xeon).", "r²SCAN single point with independent-particle optics (9 atoms, 336 k-points, 80 bands, k·p interpolation between the k-points, spin-polarised): 60 s on 16 vCPUs (Intel Xeon).", "r²SCAN single point with independent-particle optics (9 atoms, 336 k-points, 1 k-point for the optics, 18 empty bands, spin-polarised): 64 s on 16 vCPUs (Intel Xeon).", "Together these used 43 vCPU-minutes."]}}